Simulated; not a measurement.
{"formula": "Ti7Sn3O20", "space_group": "Cmmm", "property": "lattice thermal conductivity", "of": {"temperature_K": 300}, "method": {"name": "harmonic phonons by finite displacements in r²SCAN", "program": "Our DFT code for the forces and phonopy 4.13 for the interpolation, with our own scripts for the force constants and sums", "known_error": "In our tests of r²SCAN, 11 of 136 crystals with a measured structure had an imaginary mode, and in 7 crystals whose lowest mode was at 20i to 73i cm⁻¹, VASP's lay within 9 cm⁻¹ of it."}, "notes": ["Wavevectors q are in the reciprocal axes of the conventional cell.", "The values leave out spin–orbit coupling.", "The remaining notes are on the crystal's structure and ground state.", "The gap in r²SCAN is typically 20 to 30% too narrow, by our tests."], "values": {"conductivity_W_per_m_K": null}, "structure": {"cell": {"a": 6.573, "b": 6.572, "c": 15.153}, "sites": [["Ti", "2a", 0, 0, 0], ["Ti", "4k", 0, 0, 0.4005], ["Ti", "4l", 0, 0.5, 0.0971], ["Ti", "4l", 0, 0.5, 0.2982], ["Sn", "2c", 0.5, 0, 0.5], ["Sn", "4k", 0, 0, 0.2], ["O", "4g", 0.3055, 0, 0], ["O", "4j", 0, 0.1879, 0.5], ["O", "8n", 0, 0.1994, 0.0951], ["O", "8n", 0, 0.2005, 0.3036], ["O", "8o", 0.2998, 0, 0.3956], ["O", "8o", 0.312, 0, 0.1984]], "relaxed_in": "r²SCAN", "starting_structure": "a calculated one from the Materials Project"}, "ground_state": {"method": "r²SCAN", "program": "our DFT code", "energy_above_hull_meV_per_atom": 37, "magnetic_order": "none"}, "notes_on_the_results": {"notes": ["No conductivity was calculated, since the Boltzmann equation needs every phonon to be real.", "There are imaginary modes at 4 of the 6 wavevectors that were calculated. The lowest calculated mode is 81i cm⁻¹ at q = (1, 0, 1/2). It has 99% of its kinetic energy on Ti, and moves the atoms mostly along a. Ti moves furthest. So the crystal would distort at 0 K, unless zero-point motion prevents it. Heat can make such a structure stable, which harmonic phonons can't show."]}, "run_times": {"this_property": ["Our DFT code, r²SCAN single point, 127 runs: from 21 s (30 atoms, 120 k-points) to 2.3 min (60 atoms, 60 k-points) on 16 vCPUs, summing to 2.4 h.", "Our DFT code, r²SCAN DFPT permittivity and Born charges with their ground state (30 atoms, 50 k-points, further k-points of its own for the field's response): 50 s on 16 vCPUs (AMD EPYC).", "phonopy, phonon spectrum and thermal properties from given force constants (30 atoms): 7 s on 4 vCPUs (AMD EPYC).", "phonopy, phonon density of states from given force constants (30 atoms): 3 s on 4 vCPUs (AMD EPYC).", "Together these used 38 vCPU-hours."]}}